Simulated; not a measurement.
{"formula": "Ag2AlSbTe4", "space_group": "I-4", "property": "band gap under pressure", "method": {"name": "r²SCAN+rVV10, from cells of slightly less and more volume with the shape and atoms relaxed, at 0 K", "program": "dft", "known_error": "In our tests of r²SCAN on nine mostly stiff crystals without moments, the gap's dE/d ln V was on average 1.0 eV from the measured one and its dE/dP 7 meV per GPa, though a soft crystal's error per GPa can be many times that."}, "notes": ["The slopes leave out spin–orbit coupling, which can change them.", "The remaining notes are on the crystal's structure and ground state.", "r²SCAN+rVV10 puts Cu's and Ag's filled d levels too high, so such a compound's gap is typically 0.6 to 1.1 eV too narrow, and can close.", "With spin–orbit coupling a gap in r²SCAN+rVV10 is usually too narrow, so it needn't be nearer the real one than the gap without."], "caution": "Some of these results are doubtful; see the notes after them.", "values": {"gap_slope_with_pressure_meV_per_GPa": -44.7, "gap_slope_with_log_volume_eV": 1.95, "least_direct_gap_slope_with_log_volume_eV": 1.08, "hydrostatic_bulk_modulus_GPa": 43.7}, "structure": {"cell": {"a": 6.465, "c": 12.782}, "sites": [["Ag", "2a", 0, 0, 0], ["Ag", "2c", 0, 0.5, 0.25], ["Al", "2b", 0, 0, 0.5], ["Sb", "2d", 0, 0.5, 0.75], ["Te", "8g", 0.2242, 0.2533, 0.3861]], "relaxed_in": "r²SCAN+rVV10", "starting_structure": "a calculated one from the Alexandria database"}, "ground_state": {"method": "r²SCAN+rVV10", "program": "dft", "energy_above_hull_meV_per_atom": 121, "band_gap_eV": 0.81, "band_gap_with_spin_orbit_eV": 0.66, "magnetic_order": "none"}, "notes_on_the_results": {"notes": ["With 2% less and more volume (steps of 0.02 in ln V), and the shape and atoms relaxed, the pressure changes by +0.92 and −0.83 GPa, which is a bulk modulus of 43.7 GPa. Each 1% of volume changes a by 0.35% and c by 0.30%.", "The r²SCAN+rVV10 gap changes by −39 meV when squeezed and by +39 meV when stretched, so dE/d ln V is 1.95 eV and dE/dP is −44.7 meV per GPa.", "The least direct gap changes by −22 meV when squeezed and by +21 meV when stretched, so its dE/d ln V is 1.08 eV and its dE/dP is −24.8 meV per GPa.", "Its elastic constants didn't settle whether the structure is mechanically stable, and these results are for it with its symmetry kept."]}, "run_times": {"this_property": ["r²SCAN+rVV10 relaxation in a fixed cell, 5 runs (8 atoms, 128 k-points): from 5 s (1 step) to 15 s (3 steps) on 16 vCPUs (AMD EPYC), summing to 56 s.", "r²SCAN+rVV10 single point with band energies, 3 runs (8 atoms, bands at 42 k-points): from 19 s (75 k-points) to 22 s (5×5×5 k-mesh) on 4 vCPUs (AMD EPYC), summing to 62 s.", "Together these used 19 vCPU-minutes."]}}